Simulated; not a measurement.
{"formula": "CaAu2Al2", "space_group": "P4/nmm", "property": "relaxed structure and formation energy", "method": {"name": "r²SCAN", "program": "our DFT code", "known_error": "On alloys and other crystals with few anions or none in our tests, it missed measured formation enthalpies by 0.05 eV per atom and volumes by 1.5% on average. Its competing phases and elements may have used one too. Put on one zero, their energies agreed within 0.13 meV per atom in nine of ten, but about one magnetic run in fifty ended in another state."}, "notes": ["A learned potential took the relaxation's first steps, and DFT finished it. No distortion of lower symmetry was looked for, except any that an order of spins or orbitals brings, so the crystal may be unstable against one.", "The values with spin–orbit coupling rest on a further run, with no atom moved. All the others leave it out. In our tests on six compounds, our DFT code and VASP differed by 0.01 eV per atom on average in the coupling's effect on the formation energy.", "The hull is built from a list of measured and predicted phases of these elements, in the same method. Most of those were relaxed by a learned potential and then loosely by DFT, which in a few left the potential's cell as it was.", "In our tests the cohesive energies of 22 transition metals missed by 0.4 eV per atom on average, and a compound carries its elements' errors in proportion.", "The states at the Fermi level are averaged over about 0.1 eV.", "A label such as Au1 counts that element's sites, in the structure's order.", "The formation energy is relative to fcc Ca, fcc Au and fcc Al.", "Our list of phases has no other structure of this formula, so none was compared."], "structure": {"origin_choice": 2, "cell": {"a": 4.368, "c": 10.548}, "sites": [["Ca", "2c", 0.25, 0.25, 0.2493], ["Au", "2a", 0.75, 0.25, 0], ["Au", "2c", 0.25, 0.25, 0.6334], ["Al", "2b", 0.75, 0.25, 0.5], ["Al", "2c", 0.25, 0.25, 0.8712]], "relaxed_in": "r²SCAN", "before_relaxation": {"source": "a calculated one from the Alexandria database", "space_group": "P4/nmm", "origin_choice": 2, "cell": {"a": 4.385, "c": 10.702}, "sites": [["Ca", "2c", 0.25, 0.25, 0.2502], ["Au", "2a", 0.75, 0.25, 0], ["Au", "2c", 0.25, 0.25, 0.6347], ["Al", "2b", 0.75, 0.25, 0.5], ["Al", "2c", 0.25, 0.25, 0.8708]]}}, "values": {"formation_energy_eV_per_atom": -0.689, "energy_above_hull_meV_per_atom": 0, "cohesive_energy_eV_per_atom": 3.91, "band_gap_eV": 0.0, "states_at_fermi_level_per_eV_per_atom": 0.39, "unenhanced_sommerfeld_coefficient_mJ_per_K2_per_mol_of_atoms": 0.92, "density_g_per_cm3": 8.05, "volume_Å3_per_atom": 20.12, "magnetic_order": "none", "formation_energy_with_spin_orbit_eV_per_atom": -0.718, "band_gap_with_spin_orbit_eV": 0.0, "states_at_fermi_level_with_spin_orbit_per_eV_per_atom": 0.4, "dimensions_of_bonding": 3, "is_polar": false, "nearest_neighbours_Å": {"Au–Al": 2.51, "Ca–Au": 3.33}, "neighbours": {"Ca": "8 Au (4 at 3.33 and 4 at 3.42 Å) and 8 Al (4 at 3.34 and 4 at 3.43 Å)", "Au1": "4 Al at 2.57 Å, 4 Au at 3.09 Å and 4 Ca at 3.42 Å [distorted cuboctahedron]", "Au2": "5 Al (1 at 2.51 and 4 at 2.60 Å) and 4 Ca at 3.33 Å", "Al1": "4 Au at 2.60 Å, 4 Al at 3.09 Å and 4 Ca at 3.43 Å [distorted cuboctahedron]", "Al2": "5 Au (1 at 2.51 and 4 at 2.57 Å) and 4 Ca at 3.34 Å"}, "lowest_mixture_of_other_formulas": [{"formula": "Ca4Au9Al13", "space_group": "P-6m2", "share_of_atoms": 0.547, "formation_energy_eV_per_atom": -0.639, "structure_is_by_analogy": true}, {"formula": "CaAu2Al", "space_group": "Pnma", "share_of_atoms": 0.337, "formation_energy_eV_per_atom": -0.745, "structure_is_from": "our own calculations"}, {"formula": "Ca3Au4Al4", "space_group": "Immm", "share_of_atoms": 0.116, "formation_energy_eV_per_atom": -0.736, "structure_is_from": "Alexandria"}], "energy_above_that_mixture_meV_per_atom": -3}, "notes_on_the_results": {"notes": ["The relaxed crystal is itself among the listed phases, one built by analogy with a form of SrAu₂Al₂.", "No lower state came from starting with parallel spins."]}, "run_times": {"relaxation_and_ground_state": ["The learned potential PET-MAD, first guess at the structure, which DFT may not use (10 atoms): 12 s on 4 vCPUs (Intel Xeon).", "Our DFT code, r²SCAN single point, 5 runs (10 atoms): from 8 s (192 k-points, light settings) to 16 s (432 k-points) on 4 vCPUs (AMD EPYC), summing to 62 s.", "Our DFT code, r²SCAN relaxation (10 atoms, 196 k-points, 7 steps): 13 s on 16 vCPUs (AMD EPYC).", "Our DFT code, r²SCAN single point with band energies (10 atoms, 256 k-points, bands at 115 k-points): 12 s on 16 vCPUs (AMD EPYC).", "Our DFT code, r²SCAN single point with density of states (10 atoms, 147 k-points, 1,176-point k-mesh for the density of states): 10 s on 16 vCPUs (AMD EPYC).", "Our DFT code, r²SCAN+SOC single point with density of states (10 atoms, 147 k-points, 1,176-point k-mesh for the density of states): 28 s on 16 vCPUs (AMD EPYC).", "Together these used 22 vCPU-minutes."]}}